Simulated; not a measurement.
{"formula": "Ag3AsSe4", "space_group": "P-43m", "property": "plasma frequency and Fermi velocity", "method": {"name": "r²SCAN+rVV10", "program": "The DFT code and BoltzTraP2 26.3.1", "known_error": "In our tests on 28 metals, its plasma frequencies missed the measured ones by 13% in the median and were mostly too high, most of all in the magnets Fe and FeSn, at 1.7 and 2.6 times the measured."}, "notes": ["BoltzTraP2 interpolated the bands from 56 irreducible k-points. The sums over the Fermi surface are at 300 K, without spin–orbit coupling. The plasma frequency is Drude's, unscreened. All electrons are taken to have one mean free path λ, which isn't calculated. Correlations that make electrons heavier are left out."], "values": {"plasma_frequency_eV": 1.65, "rms_fermi_velocity_1e5_m_per_s": 2.82, "resistivity_times_mean_free_path_1e-16_ohm_m2": 62.3}, "structure": {"cell": {"a": 5.901}, "sites": [["Ag", "3c", 0, 0.5, 0.5], ["As", "1a", 0, 0, 0], ["Se", "4e", 0.2333, 0.2333, 0.2333]], "relaxed_in": "r²SCAN+rVV10", "starting_structure": "a calculated one from the Alexandria database"}, "ground_state": {"method": "r²SCAN+rVV10", "program": "dft", "energy_above_hull_meV_per_atom": 92, "magnetic_order": "none"}, "notes_on_the_results": {"notes": ["On their own k-mesh, these sums have 0.34 states per eV and atom at the Fermi level.", "The remaining notes are on the crystal's structure and ground state.", "Another structure of this formula, one built by analogy with a form of Ag₃PSe₄, in space group Pmn2_1, lies 53 meV per atom below the crystal."]}, "run_times": {"this_property": ["r²SCAN+rVV10 single point with band energies, 2 runs (8 atoms, 256 k-points): 16 s (bands at 28 k-points) and 22 s (bands at 56 k-points) on 4 vCPUs (AMD EPYC).", "r²SCAN+rVV10 single point with band energies (8 atoms, 256 k-points, bands at 320 k-points): 21 s on 16 vCPUs (AMD EPYC).", "BoltzTraP2, band interpolation and Boltzmann transport, 2 runs (8 atoms, 4 bands): 3 s (28 irreducible k-points) and 3 s (56 irreducible k-points) on 4 vCPUs (Intel Xeon).", "Together these used 8.5 vCPU-minutes."]}}